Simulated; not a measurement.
{"formula": "Ti2MnRu", "space_group": "Fm-3m", "property": "Mössbauer parameters", "of": {"nucleus": "99Ru"}, "method": {"name": "r²SCAN", "program": "dft", "known_error": "In our tests its isomer shifts missed 11 measured ones by 0.06 mm/s on average, of a range of 1.9."}, "notes": ["The parameters are for atoms at rest. Velocities are for the γ ray of 89.4 keV.", "The hyperfine field rests on the calculated magnetic order, leaves out its orbital and dipolar parts, which can be as large, and isn't given as a value. In our tests on two oxides, with parallel spins, it was 0.9 and 2.9 times the measured one.", "The isomer shift is against Ru metal, from the density at the nucleus by a straight line that is fitted to the measured shifts of 11 sites. Four of those are complex ions, which we calculated in salts of our own choice.", "The remaining notes are on the crystal's structure and ground state.", "r²SCAN can give a metal moments that are too large, or that the real one lacks, and can choose the wrong order."], "structure": {"cell": {"a": 6.071}, "sites": [["Ti", "8c", 0.25, 0.25, 0.25], ["Mn", "4a", 0, 0, 0], ["Ru", "4b", 0.5, 0.5, 0.5]], "relaxed_in": "r²SCAN", "starting_structure": "a calculated one from the Materials Project"}, "values": {"sites": {"Ru": {"isomer_shift_mm_per_s": 0.16, "quadrupole_coupling_mm_per_s": 0, "contact_hyperfine_field_T": null}}}, "ground_state": {"method": "r²SCAN", "program": "dft", "energy_above_hull_meV_per_atom": 27, "magnetic_order": "ferromagnetic"}, "notes_on_the_results": {"notes": ["At Ru the calculation gives a contact hyperfine field of −19.4 T, counted as positive along the crystal's net spin moment.", "By Löwdin's projections, Ru's d orbitals hold 7.45 electrons. These counts move charge from anions to cations, so they compare only between sites with like neighbours, and to about 0.03 electron.", "The remaining notes are on the crystal's structure and ground state.", "Another structure of this formula, one from OQMD in space group P4/mmm, lies 24 meV per atom below the crystal."]}, "run_times": {"this_property": ["r²SCAN single point with electric field gradients (4 atoms, 26×26×26 k-mesh, spin-polarised): 35 s on 16 vCPUs (AMD EPYC).", "r²SCAN single point with electric field gradients (4 atoms, 19×19×19 k-mesh, spin-polarised): 95 s on 4 vCPUs (Intel Xeon).", "r²SCAN single point (4 atoms, 16×16×16 k-mesh, spin-polarised): 34 s on 4 vCPUs (Intel Xeon).", "Together these used 18 vCPU-minutes."]}}